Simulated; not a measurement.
{"formula": "HfFe4Sn", "space_group": "F-43m", "property": "orbital make-up of the electronic states", "method": {"name": "r²SCAN, with Löwdin's projections of the states", "program": "our DFT code", "known_error": "In our tests on 61 crystals, our DFT code and VASP agreed within 0.05 eV on a centre and 1 point on a share nine times in ten, but another choice of orbitals often changes a share by 10 to 60% of itself, and typically moves a centre by 0.1 eV, or by 0.3 for an early metal's d and 0.7 for a metal's p."}, "notes": ["Our DFT code projects the states on free atoms' orbitals, made orthogonal by Löwdin's method, and our own script averages over energy, so counts and shares are approximate.", "A shell's centre is the mean energy of the middle 80% of its filled states, over all its element's atoms, and its marks are the means around their 10% and 90% points. Its count includes its share of the bonds, so a formally empty shell has one too.", "Energies are from the Fermi level, and states are counted down to −12 eV, or −17 for Hf 5d, Sn 5s and Sn 5p. A shell may have gaps between its marks, so its centre is a mean and needn't be a level. Weight in a distant band can pull a mark far out, and the centre too.", "Densities of states are of both spins, and are converged to about 5%, except beside narrow peaks and in dips. Those at the Fermi level are averaged over about 0.1 eV, so beside a steep edge they take in its tail.", "The rest of the states lies in shells that aren't named, such as most elements' outer s, or in no orbital, as between the atoms. Most metals' empty p shells aren't projected on, so their neighbours' counts and shares take in part of that weight.", "These states are calculated without spin–orbit coupling, which would split Hf 5d and Sn 5p.", "The remaining notes are on the crystal's structure and ground state.", "r²SCAN puts the magnetic metals Cr, Fe and Co too low in energy beside many of their compounds, so one that has been made can seem unstable, most of all where that element is among its competing phases. r²SCAN puts grey tin, the reference for Sn, about 0.1 eV per atom too far below white tin, the metal (against the real difference in Mehl et al., arXiv:2010.07168). So a metal's formation energy can be about 0.1 eV too high for each Sn atom, as our fit to measured intermetallics also finds, with a wide scatter. That changes its energy above the hull only where elemental Sn is a competing phase.", "r²SCAN can give a metal moments that are too large, or that the real one lacks, and can choose the wrong order."], "structure": {"cell": {"a": 7.066}, "sites": [["Hf", "4a", 0, 0, 0], ["Fe", "16e", 0.6266, 0.6266, 0.6266], ["Sn", "4c", 0.25, 0.25, 0.25]], "relaxed_in": "r²SCAN", "starting_structure": "a calculated one from the Open Quantum Materials Database"}, "values": {"filled_shells": {"Hf 5d": {"electrons_per_atom": 3.3, "centre_eV": -2.4, "lower_mark_eV": -5.6, "upper_mark_eV": -0.4}, "Fe 3d": {"electrons_per_atom": 6.7, "centre_eV": -2.43, "lower_mark_eV": -4.3, "upper_mark_eV": -0.7}, "Sn 5s": {"electrons_per_atom": 1.4, "centre_eV": -8.41, "lower_mark_eV": -9.7, "upper_mark_eV": -3.5}, "Sn 5p": {"electrons_per_atom": 3.3, "centre_eV": -3.7, "lower_mark_eV": -6.1, "upper_mark_eV": -0.6}}, "states_at_the_fermi_level_per_eV_per_atom": 1.14, "mean_states_per_eV_per_atom_in_ranges_from_the_fermi_level": {"−1.5 to 0 eV": 1.15, "−0.3 to 0 eV": 1.15, "0 to 0.3 eV": 0.55, "0 to 1.5 eV": 0.49}, "shares_at_the_fermi_level_percent": {"Fe 3d": 59, "Hf 5d": 15, "Sn 5p": 11, "Sn 5s": 1, "the rest": 13}, "states_at_the_fermi_level_per_eV_per_atom_of_its_element": {"Hf 5d": 1.02, "Fe 3d": 1.01, "Sn 5s": 0.052, "Sn 5p": 0.78}}, "ground_state": {"method": "r²SCAN", "program": "our DFT code", "energy_above_hull_meV_per_atom": 14, "magnetic_order": "ferrimagnetic"}, "notes_on_the_results": {"notes": ["Within 1.5 eV of the Fermi level the density of states, per eV and atom and averaged over about 0.1 eV, is highest (1.58) at −1.25 eV. Within 1.5 eV of the Fermi level it is lowest (0.20) at +0.35 eV."]}, "run_times": {"this_property": ["Our DFT code, r²SCAN single point with density of states (6 atoms, 9×9×9 k-mesh, 16×16×16 k-mesh for the density of states, spin-polarised): 83 s on 4 vCPUs (AMD EPYC)."]}}